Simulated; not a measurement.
{"title": "CF₄ breaking its C–F bond, on bare Al(111)", "sort": "an etchant's dissociation", "process": "chemical etching, by neutral molecules or atoms in a vacuum, with no ions, light or solvent", "equation": "the surface + CF₄(g) → CF₂ (on 1 Al) + 2 F (each on 1 Al)", "notation": "A star marks an atom that is bound to the rest of the solid, a dot a dangling bond, and (g) one molecule or atom in the gas.", "surface": "bare Al(111).", "molecules": ["CF₄, carbon tetrafluoride"], "series": [{"series": "A molecule breaks one of its bonds on a bare surface (the surface: bare Al(111))", "what_changes": "the etchant", "here": "CF₄"}, {"series": "A molecule breaks one of its bonds on a bare surface (the etchant: CF₄)", "what_changes": "the surface and its site", "here": "bare Al(111)"}], "method": {"slab": "The slab was cut from the bulk crystal, with 4 atomic layers. The lowest 2 are held at the bulk's places. For this record DFT relaxed all but the 32 held atoms of the slab's 64 (Al₆₄), in a periodic cell of 11.28 by 11.28 Å at 120° (1.10 nm²) that is 27.5 Å high.", "dft": "Plane-wave PAW DFT in our DFT code, with a cutoff of 570 eV (around which the plane waves fade out), a 3×3 mesh of k-points centred on Γ, Gaussian smearing of 0.2 eV and a dipole correction. Each gas is one molecule in a box, at the same cutoff. Structures were converged on r²SCAN+rVV10's own forces, to 0.03 eV/Å unless a doubt says otherwise, by our optimiser, in which a learned potential only chooses the next point. Each energy is then a single point with a search for lower electronic states, magnetic ones included. The values in rev-vdW-DF2 and RPBE are such single points on r²SCAN+rVV10's structures, and not those methods' own minima or saddles. RPBE has no dispersion term, so can put a state that dispersion binds, as it does a large adsorbed molecule, far too high. VASP 6.6.1 repeated r²SCAN+rVV10's single points, with its own PAW datasets and a cutoff of 600 eV.", "search": "Paths were searched with the potential PET-MAD (PET-MAD-S 1.6, learned from r²SCAN without spin), with D3(BJ) added. From 2 choices of reacting atoms it relaxed 104 poses with the bonds half made, tried to climb from 16 of them to saddles, and drove the bonds from 10 other starts, and found 7 paths, repeats included. The choices were of these sorts: with only F drawn to Al; with F drawn to Al and C to Al. 2 of the lowest paths were then tried in DFT. The record gives one that runs downhill from the gas if there is one, and otherwise the lowest, preferring those without side reactions. Each saddle has a negative curvature in DFT, and was followed down on both sides. A lower path, or another reaction altogether, may exist. Any barrier between the gas and the path's start wasn't searched for in DFT. Beside those counts, a second search from 37 new starts, with another learned potential, offered DFT no further path. The lowest product was sought from poses of the whole gas, and then by 408 relaxations in another learned potential, with the fragments set down at random sites or as in like cases' products. DFT relaxed 3 of the forms that those searches gave. The times that are listed leave out those searches' runs on the potentials.", "zero_point_terms": "They are harmonic, from the vibrations of 6 atoms at and around the reacting bonds, with all the others held.", "warnings": "The optimiser's points go through the program's interface for dynamics, which can warn of a trajectory's energy whenever the search jumps to an unrelated structure. A real change of electronic state at a given structure shows against its single point, and is then listed as a doubt."}, "known_errors": ["This sort of step hasn't been checked against measurements. Where 17 saddles from the same search were set against experiments, mostly for small molecules on silicon and metals, r²SCAN+rVV10's energy from the gas was off by 0.38 eV on average (70% of their mean size), and too low in 16. In a related check of 14 measured bonds of H, O, Cl and I atoms to metals, r²SCAN+rVV10 overbound by a mean 12% (28% in the four with a halogen), where RPBE erred by 5%.", "In a random 44 steps with a whole barrier, a harder search from another seed moved that by a mean 0.04 eV (3%), and lowered no highest saddle by over 0.05 eV, but in two it found only a barrier 0.3 or 0.5 eV (5 or 48%) higher. Of eight with a partial or stray path, it lowered one by 1.05 eV (75% of those barriers' mean). Of 11 with no barrier, it gave a saddle in one. ", "Energies are electronic ones, extrapolated to no smearing, with no zero-point, thermal or entropy terms and no spin–orbit coupling. They hold for this slab and coverage, and the slab's size wasn't varied for this case."], "doubts": ["Some of these results are doubtful; see the notes after them."], "reacting_bonds": {"mechanism_searched": "One C–F bond parts. The halves were drawn towards open atoms of the surface, but are free to end anywhere, or to part further.", "site_and_mechanism": "with only F drawn to Al", "bonds_to_break": ["F66–C65"], "pairs_that_the_search_drew_together": ["Al49–F66"]}, "outcome": "Two saddles were found on the path. The lowest product found with no other bond of the gas parted is CF₃ (on 1 Al) + F (on 1 Al).", "values": [{"quantity": "barrier", "definition": "The energy of saddle 1 less that of intermediate 1. It's the path's largest rise from a minimum to a later saddle.", "eV": {"r²SCAN+rVV10": 1.25, "rev-vdW-DF2": 1.08, "RPBE": 1.24, "r²SCAN+rVV10 in VASP": 1.24}, "agreement": "The slab's 2 methods with dispersion span 0.17 eV, or 14% of r²SCAN+rVV10's value.", "zero_point_term_to_add_eV": {"r²SCAN+rVV10": -0.08}}, {"quantity": "saddle's energy from the gas", "definition": "The energy of saddle 1 less that of the reactants apart. It's negative where the saddle lies below the gas's level.", "eV": {"r²SCAN+rVV10": 1.1, "rev-vdW-DF2": 0.94, "RPBE": 1.31, "r²SCAN+rVV10 in VASP": 1.08}, "agreement": "The slab's 2 methods with dispersion agree on the sign, and span 0.16 eV, or 15% of r²SCAN+rVV10's value. RPBE, without dispersion, has the same sign as r²SCAN+rVV10.", "zero_point_term_to_add_eV": {"r²SCAN+rVV10": -0.07}}, {"quantity": "reverse barrier", "definition": "The energy of saddle 1 less that of the path's end. It's the largest such rise on the way back from the path's end.", "eV": {"r²SCAN+rVV10": 2.9, "rev-vdW-DF2": 2.88, "RPBE": 2.64, "r²SCAN+rVV10 in VASP": 2.93}, "agreement": "The slab's 2 methods with dispersion span 0.02 eV, or 1% of r²SCAN+rVV10's value.", "zero_point_term_to_add_eV": {"r²SCAN+rVV10": 0.05}}, {"quantity": "largest rise", "definition": "Each method's own largest rise from one state to a later one, between the reactants and the products, among the states that it calculated. In r²SCAN+rVV10 it's from intermediate 1 to saddle 1.", "eV": {"r²SCAN+rVV10": 1.25, "rev-vdW-DF2": 1.08, "RPBE": 1.31, "r²SCAN+rVV10 in VASP": 1.24}, "agreement": "The slab's 2 methods with dispersion span 0.17 eV, or 14% of r²SCAN+rVV10's value.", "zero_point_term_to_add_eV": {"r²SCAN+rVV10": -0.08}}, {"quantity": "adsorption energy", "definition": "The energy of intermediate 1 less that of the reactants apart. It's negative where the gas binds, before it reacts. Only places near the reacting sites were searched.", "eV": {"r²SCAN+rVV10": -0.16, "rev-vdW-DF2": -0.13, "RPBE": 0.07, "r²SCAN+rVV10 in VASP": -0.16}, "agreement": "The slab's 2 methods with dispersion agree on the sign, and span 0.03 eV, or 19% of r²SCAN+rVV10's value. RPBE, without dispersion, has the opposite sign to r²SCAN+rVV10.", "zero_point_term_to_add_eV": {"r²SCAN+rVV10": 0.01}}, {"quantity": "reaction energy", "definition": "The energy of the path's end less that of the reactants apart. It's negative where the step releases energy. The product is the minimum in which this path ends, and may not be the lowest.", "eV": {"r²SCAN+rVV10": -1.81, "rev-vdW-DF2": -1.94, "RPBE": -1.33, "r²SCAN+rVV10 in VASP": -1.84}, "agreement": "The slab's 2 methods with dispersion agree on the sign, and span 0.13 eV, or 7% of r²SCAN+rVV10's value. RPBE, without dispersion, has the same sign as r²SCAN+rVV10.", "zero_point_term_to_add_eV": {"r²SCAN+rVV10": -0.12}}, {"quantity": "reaction energy to the lowest product found, with no further reaction", "definition": "The energy of the same bond's splitting, to the lowest product of a separate search over sites and conformers, which a learned potential proposed and DFT relaxed. No path to that product was calculated. This case's series take this value. In it C65 is bonded to F67, F68, F69 and Al51; F66 is bonded to Al49. The path's own product is lower, but has reacted further.", "eV": {"r²SCAN+rVV10": -1.47, "rev-vdW-DF2": -1.59, "RPBE": -1.05, "r²SCAN+rVV10 in VASP": -1.5}, "agreement": "The slab's 2 methods with dispersion agree on the sign, and span 0.12 eV, or 8% of r²SCAN+rVV10's value. RPBE, without dispersion, has the same sign as r²SCAN+rVV10."}], "rate_constants": {"about": "log₁₀ of rates in s⁻¹ over one saddle at one site, by harmonic transition-state theory. Each takes its method's energies, and r²SCAN+rVV10's quantum vibrations of the atoms that the zero-point terms cover, with those under 50 cm⁻¹ raised to that. The spread is that of the methods with dispersion. It isn't the whole error, since tunnelling, other paths, anharmonic motion and the other atoms' entropy are left out. None is given where a barrier is too low for the theory, or from a molecule that the method binds by under 3kT. They haven't been checked against measurements, and aren't rates of growth or etching.", "tables": [{"of": "From the gas over saddle 1. It's for a free site and an ideal gas at 1 Torr, and holds while adsorbed molecules mostly desorb again. None is given where they would mostly fill the site.", "rates": [{"celsius": 25, "log10_per_second": {"r²SCAN+rVV10": -15.1, "rev-vdW-DF2": -12.6, "RPBE": -18.8}, "spread_in_decades": 2.5}, {"celsius": 250, "log10_per_second": {"r²SCAN+rVV10": -7.0, "rev-vdW-DF2": -5.5, "RPBE": -9.1}, "spread_in_decades": 1.5}, {"celsius": 600, "log10_per_second": {"r²SCAN+rVV10": -2.4, "rev-vdW-DF2": -1.5, "RPBE": -3.7}, "spread_in_decades": 0.9}]}, {"of": "From intermediate 1 over saddle 1. The molecule can desorb instead, so this doesn't rank gases by how readily they react.", "rates": [{"celsius": 25, "log10_per_second": {"r²SCAN+rVV10": -7.4, "rev-vdW-DF2": -4.4, "RPBE": null}, "spread_in_decades": 3.0}, {"celsius": 250, "log10_per_second": {"r²SCAN+rVV10": 1.4, "rev-vdW-DF2": null, "RPBE": null}}]}, {"of": "Backwards from the path's end over saddle 1.", "rates": [{"celsius": 25, "log10_per_second": {"r²SCAN+rVV10": -37.7, "rev-vdW-DF2": -37.3, "RPBE": -33.4}, "spread_in_decades": 0.4}, {"celsius": 250, "log10_per_second": {"r²SCAN+rVV10": -16.3, "rev-vdW-DF2": -16.1, "RPBE": -13.9}, "spread_in_decades": 0.2}, {"celsius": 600, "log10_per_second": {"r²SCAN+rVV10": -5.0, "rev-vdW-DF2": -4.9, "RPBE": -3.5}, "spread_in_decades": 0.1}]}]}, "notes": ["Where two minima follow each other on the path, the saddle between them wasn't located. They can differ in conformation or in bonding."], "states": {"about": "All of these are r²SCAN+rVV10's, unless a key names another method. An atom's number is its place in the cell, and a bonded neighbour is any atom within about 1.3 times the sum of the covalent radii, which at a saddle can be a mere contact. Energies count from the surface before the step, with any arriving gas far away. An imaginary wavenumber is from DFT's curvature along a direction that the optimiser's model gave, so its size is a lower limit. Stiff vibrations are the harmonic ones above 1300 cm⁻¹, of the atoms around the reacting bonds alone. Bader's charges are left out where their basins were doubtful, and on a slab with covalent bonds between like atoms, where their signs can mislead. Löwdin's are on another scale, and are too positive by the electrons that their orbitals miss, as their mean shows. Atoms' moments are Hirshfeld's. Where a molecule has no bound empty level, its LUMO is a state of its box. The dipole is the whole cell's, and is positive where its positive end is on top.", "in_order": [{"state": "the surface before the step", "is": "a minimum", "bonded_neighbours_Å": {"Al49": "9 Al at 2.82 to 2.83"}, "loewdin_charges_e": {"Al49": 0.05, "mean of all atoms": 0.05}, "work_function_eV": 4.14, "dipole_e_Å": 0.0}, {"state": "the arriving gas", "is": "a molecule of CF₄", "lengths_Å": {"F66–C65": 1.32}, "bonded_neighbours_Å": {"C65": "F67 1.32, F66 1.32, F69 1.32, F68 1.32", "F66": "C65 1.32"}, "bader_charges_e": {"C65": 2.66, "F66": -0.66}, "loewdin_charges_e": {"C65": 1.2, "F66": -0.23, "mean of all atoms": 0.06}, "homo_lumo_gap_eV": {"r²SCAN+rVV10": 10.81}}, {"state": "the path's start", "is": "a minimum", "energy_eV": -0.15, "lengths_Å": {"F66–C65": 1.32, "Al49–F66": 3.68}}, {"state": "intermediate 1", "is": "a minimum", "energy_eV": -0.16, "lengths_Å": {"F66–C65": 1.33, "Al49–F66": 3.55}, "bonded_neighbours_Å": {"Al49": "9 Al at 2.82 to 2.83", "C65": "F68 1.32, F67 1.32, F69 1.32, F66 1.33", "F66": "C65 1.33"}, "loewdin_charges_e": {"Al49": 0.05, "C65": 1.19, "F66": -0.22, "mean of all atoms": 0.05}, "work_function_eV": 4.08, "dipole_e_Å": 0.04}, {"state": "saddle 1", "is": "a saddle", "energy_eV": 1.1, "lengths_Å": {"F66–C65": 1.79, "Al49–F66": 1.88}, "imaginary_wavenumber_per_cm": 571, "stiff_vibrations_per_cm": [1323, 1330], "bonded_neighbours_Å": {"Al49": "F66 1.88, 9 Al at 2.84 to 3.03", "C65": "F68 1.30, F67 1.30, F69 1.30, F66 1.79", "F66": "C65 1.79, Al49 1.88"}, "loewdin_charges_e": {"Al49": 0.32, "C65": 1.04, "F66": -0.4, "mean of all atoms": 0.05}, "moments_muB": {"cell": 0.39, "Al49": 0.02, "C65": 0.21, "F66": 0.04}, "work_function_eV": 3.69, "dipole_e_Å": 0.27}, {"state": "intermediate 2", "is": "a minimum", "energy_eV": -1.4, "lengths_Å": {"F66–C65": 3.17, "Al49–F66": 1.68}, "bonded_neighbours_Å": {"Al49": "F66 1.68, 9 Al at 2.83 to 3.04", "C65": "F69 1.36, F68 1.36, F67 1.39, Al61 2.09", "F66": "Al49 1.68"}, "loewdin_charges_e": {"Al49": 0.52, "C65": 0.62, "F66": -0.53, "mean of all atoms": 0.05}, "work_function_eV": 5.09, "dipole_e_Å": -0.6, "other_bonds_since_the_reactants": "Al61–C65 formed"}, {"state": "saddle 2", "is": "a saddle", "energy_eV": -1.37, "lengths_Å": {"F66–C65": 3.29, "Al49–F66": 1.69}, "imaginary_wavenumber_per_cm": 77, "bonded_neighbours_Å": {"Al49": "F66 1.69, 9 Al at 2.84 to 3.08", "C65": "F69 1.34, F68 1.34, F67 1.46, Al61 2.09", "F66": "Al49 1.69"}, "loewdin_charges_e": {"Al49": 0.52, "C65": 0.6, "F66": -0.53, "mean of all atoms": 0.05}, "work_function_eV": 4.9, "dipole_e_Å": -0.49, "other_bonds_since_the_reactants": "Al57–F67 and Al61–C65 formed"}, {"state": "the path's end", "is": "a minimum", "energy_eV": -1.81, "lengths_Å": {"F66–C65": 2.89, "Al49–F66": 1.69}, "bonded_neighbours_Å": {"Al49": "F66 1.69, 9 Al at 2.83 to 3.13", "C65": "F69 1.31, F68 1.31, Al61 2.00", "F66": "Al49 1.69"}, "loewdin_charges_e": {"Al49": 0.54, "C65": 0.47, "F66": -0.54, "mean of all atoms": 0.05}, "moments_muB": {"cell": 0.28, "Al49": 0.0, "C65": 0.21, "F66": 0.01}, "work_function_eV": 4.85, "dipole_e_Å": -0.47, "other_bonds_since_the_reactants": "Al57–F67 and Al61–C65 formed, and C65–F67 parted"}]}, "structures": {"about": "Positions in Å of the reacting groups and the atoms that hold them, with the vacuum along +z. The minima and saddles are r²SCAN+rVV10's. The slab is periodic in its plane, so two bonded atoms may be printed a cell apart.", "the path's start": "Al49 0.00 6.51 12.89; Al57 -5.64 6.51 12.90; Al61 -2.82 6.51 12.91; C65 1.47 5.93 16.92; F66 0.23 5.79 16.49; F67 1.49 5.94 18.24; F68 2.20 4.92 16.48; F69 1.97 7.07 16.46", "saddle 1": "Al49 0.00 6.51 13.16; Al57 -5.64 6.51 12.90; Al61 -2.82 6.51 12.87; C65 -0.77 6.95 16.49; F66 0.13 6.43 15.03; F67 -1.93 6.36 16.42; F68 -0.04 6.53 17.47; F69 -0.86 8.24 16.43", "saddle 2": "Al49 0.02 6.51 13.23; Al57 -5.66 6.51 12.93; Al61 -2.83 6.51 13.08; C65 -3.38 6.50 15.10; F66 -0.10 6.53 14.91; F67 -4.84 6.54 15.16; F68 -3.08 5.40 15.81; F69 -3.02 7.55 15.85", "the path's end": "Al49 0.03 6.52 13.29; Al57 -5.67 6.52 13.28; Al61 -2.82 6.50 13.00; C65 -2.82 6.44 15.00; F66 0.07 6.51 14.97; F67 -5.71 6.51 14.97; F68 -2.83 5.36 15.74; F69 -2.82 7.48 15.79"}, "notes_on_the_results": {"doubts": ["By the path's end, C65–F67 parted too. The search didn't ask for that, and the energies include it."]}, "run_times": ["search for the step's paths with the learned potential PET-MAD and D3(BJ) (69 atoms): 2,571 s on 16 vCPUs (AMD EPYC).", "starts for a second search with the learned potential PET-MAD and D3(BJ) (69 atoms): 510 s on 8 vCPUs (AMD EPYC).", "searches for saddles and their ends with a learned potential, and not DFT (69 atoms): 103 s on one shared H100.", "r²SCAN+rVV10 relaxation in our DFT code, with the learned potential PET-MAD choosing the steps, 5 runs (64 to 69 atoms): 110 to 774 s each on 16 vCPUs (AMD EPYC 9755, Intel Xeon, Intel Xeon 6975P-C).", "r²SCAN+rVV10 single point in our DFT code, with a search for lower electronic states, 15 runs (64 to 69 atoms): 116 to 344 s each on 16 vCPUs (AMD EPYC, AMD EPYC 9755, Intel Xeon).", "r²SCAN+rVV10 relaxation of a molecule in our DFT code, with the learned potential PET-MAD choosing the steps (5 atoms): 15 s on 8 vCPUs (AMD EPYC).", "r²SCAN+rVV10 single point of a molecule in our DFT code, with a search for lower electronic states (5 atoms): 16 s on 8 vCPUs (AMD EPYC).", "r²SCAN+rVV10 search for saddles and their ends in our DFT code, with the learned potential PET-MAD choosing the steps, 2 runs (69 atoms): 24,658 to 30,269 s each on 16 vCPUs (Intel Xeon).", "rev-vdW-DF2 single point in our DFT code, with a search for lower electronic states, 2 runs (64 to 69 atoms): 80 to 178 s each on 16 vCPUs (AMD EPYC, AMD EPYC 9755).", "RPBE single point in our DFT code, with a search for lower electronic states, 2 runs (64 to 69 atoms): 116 to 159 s each on 16 vCPUs (AMD EPYC 9755, Intel Xeon).", "rev-vdW-DF2 single point of a molecule in our DFT code, with a search for lower electronic states (5 atoms): 10 s on 8 vCPUs (AMD EPYC).", "RPBE single point of a molecule in our DFT code, with a search for lower electronic states (5 atoms): 5 s on 8 vCPUs (AMD EPYC).", "rev-vdW-DF2 single points on 5 structures in our DFT code, with a search for lower electronic states (69 atoms): 616 s on 16 vCPUs (AMD EPYC).", "RPBE single points on 5 structures in our DFT code, with a search for lower electronic states (69 atoms): 665 s on 16 vCPUs (AMD EPYC).", "r²SCAN+rVV10 force constants by finite differences in our DFT code, 6 runs (64 to 69 atoms): 129 to 2,741 s each on 16 vCPUs (AMD EPYC, AMD EPYC 9755, Intel Xeon).", "r²SCAN+rVV10 force constants by finite differences in our DFT code (5 atoms): 65 s on 8 vCPUs (AMD EPYC)."]}